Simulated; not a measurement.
{"formula": "GaZrS", "space_group": "P4/nmm", "property": "optical response and colour of a metal", "method": {"name": "r²SCAN", "program": "dft", "known_error": "In our tests on 21 metals, its reflectance near 633 nm missed the measured one by 4 percentage points in the median, but by 19 to 28 in copper, TiN and AuAl₂, and in an earlier test by 38 in VN."}, "notes": ["The spectrum is that of independent particles, without local fields or spin–orbit coupling. The free electrons' damping isn't calculated, but taken as 0.1 eV. The transitions between bands are smeared by 0.1 eV, and their lifetimes, which would smooth peaks and dips, are left out.", "A reflectance is a flat surface's at normal incidence, and the colour is that of its mirror reflection in daylight. They and ε are means over polarisations. The film is free-standing and has that mean ε, and the sunlight is AM1.5G. The sphere is far smaller than the wavelength, and a value for a range is a mean over photon energy. The dip is the lowest clear local minimum from 390 to 750 nm, and its place is only rough.", "The lowest plasmon is taken as the first energy at which ε₁ rises through zero with an ε₂ under 2, or under 5 if that zero is sharp. The strongest peak of energy loss can lie far higher. Over 8 eV ε₁ often grazes zero, so the plasmon can be many eV wide, and another zero could have counted. Its energy hasn't been tested against measurement."], "values": {"unscreened_plasma_energy_of_free_electrons_eV": 4.58, "least_unscreened_plasma_energy_over_polarisations_eV": 1.17, "polarisation_of_plasmon_and_onset": "across c", "lowest_plasmon_eV": 19.02, "interband_onset_eV": null, "reflectance_percent": {"450 nm": 36, "550 nm": 38, "633 nm": 45, "650 nm": 44}, "permittivity_at_633_nm": {"ε1": 5.3, "ε2": 14}, "dip_in_reflectance": {"wavelength_nm": 470, "reflectance_percent": 35}, "interband_ε2": {"0.5 eV": 24, "0.75 eV": 12, "1 eV": 8.6, "1.25 eV": 11, "1.5 eV": 13, "2 eV": 14, "3 eV": 11, "5 eV": 8.5}, "colour_CIELAB": {"L*": 69, "a*": 5, "b*": 5, "C*": 7}, "sunlight_absorbed_by_an_opaque_piece_percent": 50, "daylight_through_a_10_nm_film_percent": 38, "width_of_hyperbolic_range_eV": 0.83, "absorption_of_a_small_sphere_in_water_um2_per_um3": {"400 to 700 nm": 14, "700 to 1350 nm": 7.9}, "mean_interband_ε2_from_800_to_2500_nm": 13}, "structure": {"origin_choice": 2, "cell": {"a": 3.588, "c": 8.347}, "sites": [["Ga", "2a", 0.75, 0.25, 0], ["Zr", "2c", 0.25, 0.25, 0.2841], ["S", "2c", 0.25, 0.25, 0.6194]], "relaxed_in": "r²SCAN", "starting_structure": "a calculated one from the Alexandria database"}, "ground_state": {"method": "r²SCAN", "program": "dft", "energy_above_hull_meV_per_atom": 29, "magnetic_order": "none"}, "notes_on_the_results": {"notes": ["The free electrons' plasma energy is 4.58 eV (5.5 across c and 1.2 along c). The plasmon is given for light polarised across c, where the crystal conducts best. That polarisation's ε₁ first rises through zero at 1.82 eV, but with an ε₂ of 11 that is too damped to count as a plasmon. The lowest zero that is sharp, or has little loss, is the plasmon at 19.02 eV.", "Up to 8 eV, the mean ε₂ of the transitions between bands has local peaks of 14 at 1.4 eV and 17 at 3.6 eV. For light polarised across c, the ε₂ of the transitions between bands is already over 1 at 0.3 eV, the lowest energy that is looked at, so no onset is given. A clear window, in which it stays under 1 just above the plasmon, is looked for only where the plasmon lies under 5 eV.", "At 633 nm, depending on the polarisation, it reflects 43% across c and 48% along c, a contrast of 5 points.", "Between 0.5 and 5 eV, a small sphere of it in water absorbs with its most prominent peak at 2.16 eV, where its cross-section for each volume is 16 μm² per μm³ and ε is 1.1 + 9.6i for the polarisation that absorbs most. By 5 eV that cross-section has risen further, to 58. The sphere's plasmon needs ε₁ near −3.5 and a small ε₂.", "From 0.3 eV, the lowest energy that is looked at, to 1.13 eV the crystal is hyperbolic: ε₁ is negative for one polarisation and positive for another, and in both larger in size than ε₂. The loss matters least at 0.38 eV, where ε is −196 + 99i across c and 27 + 14i along c. Its upper end is set by the negative ε₁, and just beyond it ε is −8.4 + 8.5i across c."]}, "run_times": {"this_property": ["r²SCAN single point with independent-particle optics (6 atoms, 576 k-points, 75 bands, k·p interpolation between the k-points): 42 s on 4 vCPUs (AMD EPYC)."]}}